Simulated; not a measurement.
{"formula": "TiOF2", "space_group": "C222_1", "property": "band gap under pressure", "method": {"name": "r²SCAN+rVV10, from cells of slightly less and more volume with the shape and atoms relaxed, at 0 K", "program": "dft", "known_error": "In our tests of r²SCAN on nine mostly stiff crystals without moments, the gap's dE/d ln V was on average 1.0 eV from the measured one and its dE/dP 7 meV per GPa, though a soft crystal's error per GPa can be many times that."}, "notes": ["The remaining notes are on the crystal's structure and ground state.", "In a wide-gap oxide of Ti, V, Nb, Ta, Mo or W, the gap in r²SCAN+rVV10 is typically 0 to 15% below the measured edge of absorption, by our tests."], "caution": "The crystal's structure or ground state is in some doubt; see the notes after the results.", "values": {"gap_slope_with_pressure_meV_per_GPa": null, "gap_slope_with_log_volume_eV": null, "least_direct_gap_slope_with_log_volume_eV": -1.08, "hydrostatic_bulk_modulus_GPa": 48.9}, "structure": {"cell": {"a": 4.913, "b": 8.72, "c": 9.029}, "sites": [["Ti", "8c", 0.2228, 0.1548, 0.3774], ["O", "4a", 0.6933, 0, 0], ["O", "4b", 0, 0.6515, 0.25], ["F", "4b", 0, 0.0202, 0.25], ["F", "4b", 0, 0.2958, 0.25], ["F", "8c", 0.1315, 0.1848, 0.9941]], "relaxed_in": "r²SCAN+rVV10", "starting_structure": "a calculated one from the Materials Project"}, "ground_state": {"method": "r²SCAN+rVV10", "program": "dft", "energy_above_hull_meV_per_atom": 16, "band_gap_eV": 3.83, "magnetic_order": "none"}, "notes_on_the_results": {"notes": ["With 2% less and more volume (steps of 0.02 in ln V), and the shape and atoms relaxed, the pressure changes by +1.02 and −0.94 GPa, which is a bulk modulus of 48.9 GPa. Each 1% of volume changes a by 0.18%, b by 0.79% and c by 0.03%.", "The r²SCAN+rVV10 gap changes by +4 meV when squeezed and by −21 meV when stretched. Those make no single slope, as the bottom of the conduction bands moves to another k-point when stretched. The squeezed side alone gives a dE/d ln V of −0.19 eV and the stretched side −1.07, and neither counts as a result.", "The least direct gap changes by +21 meV when squeezed and by −22 meV when stretched, so its dE/d ln V is −1.08 eV and its dE/dP is 22.0 meV per GPa.", "The remaining notes are on the crystal's structure and ground state.", "The crystal's relaxation began in space group P2_1 with 16 atoms in the primitive cell, and ended within 0.03 Å of the higher symmetry of space group C222_1.", "The crystal's strongest bonds, judged by their lengths, formed layers before its relaxation, and now form a three-dimensional network.", "The crystal lies 16 meV per atom above another structure of this formula, one from our own calculations in space group P3_121."]}, "run_times": {"this_property": ["r²SCAN+rVV10 relaxation in a fixed cell, 7 runs (16 atoms, 216 k-points): from 8 s (1 step) to 61 s (6 steps) on 16 vCPUs, summing to 3.6 min.", "r²SCAN+rVV10 single point with band energies, 3 runs (16 atoms, 48 k-points, bands at 66 k-points): 6 to 11 s each on 16 vCPUs, summing to 27 s.", "Together these used 65 vCPU-minutes."]}}